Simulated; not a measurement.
{"step": "BH3* → BH2* + H*", "face": "Ir(111)", "about": "Part of a network of reactions for the thermal atomic layer deposition of Ir on itself. The slab was cut from the crystal at rev-vdW-DF2's lattice (a = 3.859 Å), and is 11.1 Å thick, with its lowest 67% of atoms held. In rev-vdW-DF2's tests of this slab with Cl, CO and an adatom, a finer k-mesh than the energies' moved an energy of adsorption by up to 0.02 eV (1.0%), a wider cell (where the site was the same) by 0.05 eV (2.3%), and more held layers by 0.06 eV (2.9%), where the percentages are of those energies' mean size.", "method": "Plane-wave PAW DFT in our DFT code. rev-vdW-DF2 made the structures and vibrations, from starts that learned potentials proposed, and r²SCAN+rVV10, optB88-vdW and RPBE are single points on those structures. optB88-vdW is close kin to rev-vdW-DF2, so their agreement shows little, and RPBE has no dispersion, so it binds large fragments too weakly. A star marks what is adsorbed. Each fragment is alone in its cell on a clean face, where a film that grows is crowded and rough. Energies are electronic, with no zero-point energy unless they say so. The slab is Ir96, with its lowest 64 atoms held, in a cell of 1.03 nm² by 25 Å, with a dipole correction. Its k-mesh is 2×2 shifted for structures and 3×3 shifted for energies, which are extrapolated from a Gaussian smearing of 0.2 eV. Each energy had a search for lower electronic states. rev-vdW-DF2's also tested for a magnet, and the other methods have spin only where it found one. Wavenumbers are with the slab held still, so by the reduced mass the stretch of a bond to one of its atoms is too low, by up to about half where that atom is much the lighter. Reactants and products are each at their lowest found, and apart, from runs that aren't among those timed here. Free molecules and solids were relaxed in rev-vdW-DF2 too, in cells and meshes of their own, and each method has one cutoff for them and the slab. Atoms count as bonded within 1.22 times the sum of their covalent radii plus 0.1 Å, and hollows of different stacking aren't told apart.", "search": "The learned potential PET-MAD began 18 scans and 40 guesses with the bonds half made, and refined the lowest, which it also tried at 24 other places. Another learned potential climbed from 32 copies of the lowest tops. DFT tried 2 of the lowest paths, and a lower one may exist. Moves between sites and conformers are taken to be faster than the step. One calculator jumped between all these structures, which is the likely cause of any warning on its trajectory's energy.", "known_errors": ["Against 15 barriers of small molecules on Ru, Rh, Ir and NiAl, derived from measurements (three are those of functionals that match molecular beams, one of them RPBE), the mean absolute error was 0.41 eV (46% of the mean size) in rev-vdW-DF2, 0.50 (55%) in r²SCAN+rVV10, 0.35 (39%) in optB88-vdW and 0.16 (18%) in RPBE. On average rev-vdW-DF2 put the 7 from the gas 0.56 eV (77%) too low, the 5 splittings on the surface 0.29 eV (31%) too low and the 3 recombinations 0.28 eV (22%) too high. In rev-vdW-DF2, 29 differences between them of over 0.2 eV (0.87 on average) were 58% off, and 86% had the right sign. So rev-vdW-DF2 missed our pass mark (0.2 eV and 25%, with differences under 50% off and 85% right in sign). RPBE met it. Trends between faces are barely tested. No measured case had a halogen, a precursor or a large ligand, or was on Mo or a silicide.", "A random 162 steps were searched again on PET-MAD alone, about three times as hard and from another seed. In rev-vdW-DF2 its top was over 0.1 eV lower (about 14% of a typical barrier) in 24, and that much higher in 11. Only 10 of the lower ones were converged saddles that lead to the products, and those were at most 0.5 eV lower.", "As a test of the program alone, VASP made r²SCAN+rVV10 single points on the same structures for 1099 steps of smaller fragments without spin. Its barriers differed from our DFT code's by a mean 0.004 eV (0.6% of their mean size), and by at most 0.03."], "outcome": "The top is a saddle that was converged on DFT's forces, with a negative curvature along its mode. DFT relaxations from its two sides gave the structures before and after it. Those could stop at 0.05 eV/Å, so either may be a shelf and no true minimum. The saddle's mode hardly changes the reacting B–H distance, so it's mainly another motion, such as a turn, a slide or an approach to the slab.", "top_above_the_reactants_eV": {"rev-vdW-DF2": 0.01, "r²SCAN+rVV10": 0.02, "optB88-vdW": 0.0, "RPBE": 0.0, "range": "0.02 eV, of values near zero (0.02 eV without RPBE)"}, "top_above_the_free_molecule_eV": {"rev-vdW-DF2": -2.77, "r²SCAN+rVV10": -3.19, "optB88-vdW": -2.49, "RPBE": -2.15, "range": "1.04 eV, 39% of their mean size (0.70 eV without RPBE)", "signs": "agree"}, "reaction_energy_eV": {"rev-vdW-DF2": 0.0, "r²SCAN+rVV10": -0.03, "optB88-vdW": 0.0, "RPBE": 0.03, "range": "0.06 eV, of values near zero (0.03 eV without RPBE)", "signs": "too near zero to tell"}, "rates": {"about": "By transition-state theory, at kT/h over the highest in free energy of the top and the two sides, with no tunnelling, diffusion or count of equivalent paths. Where two fragments meet, a constant is per site, and is to be multiplied by both coverages. The adsorbate's atoms vibrate harmonically on a rigid slab, with imaginary modes and those under 50 cm⁻¹ raised to that, which understates the entropy of what is loosely bound.", "°C": [200, 300, 400], "forward": {"rev-vdW-DF2_zero_point_change_to_the_top_eV": -0.02, "rev-vdW-DF2_prefactor_over_the_top_at_300_°C_per_s": "8.8e+12", "log10_rate_constant_per_s": {"rev-vdW-DF2": [12.9, 13.0, 13.0], "r²SCAN+rVV10": [12.8, 12.9, 12.9], "optB88-vdW": [13.0, 13.1, 13.1], "RPBE": [13.0, 13.1, 13.1], "range": [0.2, 0.2, 0.2], "range_without_RPBE": [0.2, 0.2, 0.2]}}, "backward": {"rev-vdW-DF2_zero_point_change_to_the_top_eV": 0.02, "rev-vdW-DF2_prefactor_over_the_top_at_300_°C_per_s": "4.9e+12", "log10_rate_constant_per_s": {"rev-vdW-DF2": [12.4, 12.4, 12.5], "r²SCAN+rVV10": [11.9, 12.1, 12.2], "optB88-vdW": [12.4, 12.5, 12.5], "RPBE": [12.7, 12.8, 12.7], "range": [0.8, 0.7, 0.5], "range_without_RPBE": [0.5, 0.4, 0.3]}}, "from_the_gas": {"about": "Of an ideal gas that is trapped at every collision, and then either leaves or takes this step, on 15 sites a nm².", "collisions_per_site_and_s_at_10_Pa": [22000.0, 20000.0, 18000.0], "log10_chance_per_collision": {"rev-vdW-DF2": [0.0, 0.0, 0.0], "r²SCAN+rVV10": [0.0, 0.0, 0.0], "optB88-vdW": [0.0, 0.0, 0.0], "RPBE": [0.0, 0.0, 0.0], "range": [0.0, 0.0, 0.0], "range_without_RPBE": [0.0, 0.0, 0.0]}}}, "in_rev-vdW-DF2": {"apart": {"BH3*": "B to 3 Ir; H to 1 Ir (×3)", "BH2*": "B to 3 Ir; H to 1 Ir (×2)", "H*": "H to 1 Ir"}, "along_the_path": {"before": {"eV_against_the_top_on_the_structures_mesh": -0.02, "parting_B1–H3_Å": 1.35, "bonded": "B to 3 Ir; H to 1 Ir (×3)"}, "top": {"eV_against_the_top_on_the_structures_mesh": 0.0, "parting_B1–H3_Å": 1.39, "bonded": "B to 3 Ir; H to 1 Ir (×2)"}, "after": {"eV_against_the_top_on_the_structures_mesh": -0.42, "parting_B1–H3_Å": 2.1, "bonded": "B to 3 Ir; H to 1 Ir (×2)"}}, "at_the_top": {"bonds_to_the_slab_Å": {"B1–Ir(s)": [2.13, 2.14, 2.14], "H2–Ir(s)": [1.76], "H3–Ir(s)": [1.76]}, "own_bonds_Å": {"B1–H2": 1.39, "B1–H3": 1.39, "B1–H4": 1.26}, "bader_charge_e": 0.02, "bader_charges_e": {"B1": 0.96, "H2": -0.27, "H3": -0.27, "H4": -0.4}, "work_function_eV": {"clean": 5.75, "with_it": 5.43}, "d_band_centre_of_the_bonded_atoms_when_clean_eV": -2.13, "largest_move_of_a_slab_atom_Å": 0.11, "wavenumbers_cm-1": "465i 408 414 487 584 692 710 926 1115 1692 1703 2131", "structure_Å": "B1 0.00 0.00 1.46; H2 1.18 -0.63 1.82; H3 0.04 1.34 1.82; H4 -0.97 -0.55 2.05; Ir(s) 1.43 -0.80 0.09; Ir(s) 0.01 1.64 0.09; Ir(s) -1.41 -0.80 0.06"}}, "notes": ["Past the top further bonds part, to give BH* + 2 H*, so the path doesn't end at the equation's products, and any backward rate follows only from detailed balance.", "No barrier was sought between the gas and its adsorbed state."], "run_times": ["a search for a fragment's poses with the learned potential PET-MAD (100 atoms): 188 s on 16 vCPUs (AMD EPYC).", "a search for a step's saddles with the learned potential PET-MAD (100 atoms): 1,175 s on 16 vCPUs (AMD EPYC).", "rev-vdW-DF2 search for a saddle and its ends in our DFT code, with the learned potential PET-MAD choosing the steps (100 atoms): 1,535 s on 16 vCPUs (AMD EPYC).", "rev-vdW-DF2 relaxation of a slab in our DFT code (96 atoms): 58 s on 16 vCPUs (AMD EPYC).", "rev-vdW-DF2 single point on a slab in our DFT code, with a search for lower electronic states, 3 runs (96 to 100 atoms): 31 to 535 s each on 16 vCPUs (AMD EPYC).", "r²SCAN+rVV10 single point on a slab in our DFT code, with a search for lower electronic states, 2 runs (96 to 100 atoms): 200 to 376 s each on 16 vCPUs (AMD EPYC).", "optB88-vdW single point on a slab in our DFT code, with a search for lower electronic states, 2 runs (96 to 100 atoms): 49 to 92 s each on 16 vCPUs (AMD EPYC).", "RPBE single point on a slab in our DFT code, with a search for lower electronic states, 2 runs (96 to 100 atoms): 59 to 80 s each on 16 vCPUs (AMD EPYC).", "searches for saddles and their ends with a learned potential, and not DFT (100 atoms): 18 s on one shared H100.", "rev-vdW-DF2 force constants of an adsorbate by finite differences in our DFT code (100 atoms): 718 s on 16 vCPUs (Intel Xeon)."]}